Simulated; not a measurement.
{"formula": "MgZrF6", "space_group": "Fm-3m", "property": "infrared spectrum", "method": {"name": "r²SCAN, from the harmonic vibrations at Γ and the Born charges", "program": "dft", "known_error": "In our tests of r²SCAN on 200 measured infrared and Raman lines of 41 crystals, half of the frequencies were within 1.6% and nine in ten within 7%, soft ones worst, but no intensity was compared with a measurement."}, "notes": ["By symmetry, the optical modes are A1g + Eg + T2g, seen in Raman spectra alone; 3T1u, seen in infrared spectra alone; and T1g + T2u, seen in neither.", "Only a few kinds of bond are examined in naming a mode's motion, so it may also stretch others.", "The lines are at their harmonic, transverse frequencies, and a negative one is imaginary. Stability away from Γ wasn't calculated. Intensities are areas, averaged over directions and for a mole of the formula as it's written. A relative one has the largest as 100, and is null where symmetry forbids the line. Only the main shares of the kinetic energy are given.", "The remaining notes are on the crystal's structure and ground state.", "The gap of a halide in r²SCAN is typically 25 to 35% too narrow, by our tests."], "caution": "Some of these results are doubtful; see the notes after them.", "structure": {"cell": {"a": 7.981}, "sites": [["Mg", "4a", 0, 0, 0], ["Zr", "4b", 0.5, 0.5, 0.5], ["F", "24e", 0.2479, 0, 0]], "relaxed_in": "r²SCAN", "starting_structure": "a calculated one from the Materials Project"}, "values": {"infrared_active_lines": 3, "strongest_line_cm-1": 532, "its_intensity_km_per_mol": 1936, "total_intensity_km_per_mol": 2906, "highest_polar_longitudinal_frequency_cm-1": 665, "lines": [{"frequency_cm-1": -18, "symmetry": "T1g", "relative_intensity": null, "raman_active": false, "kinetic_energy": "F 100%"}, {"frequency_cm-1": 140, "symmetry": "T2u", "relative_intensity": null, "raman_active": false, "kinetic_energy": "F 100%"}, {"frequency_cm-1": 205, "symmetry": "T1u", "relative_intensity": 38, "raman_active": false, "kinetic_energy": "F 68%, Zr 27%"}, {"frequency_cm-1": 255, "symmetry": "T2g", "relative_intensity": null, "raman_active": true, "kinetic_energy": "F 100%"}, {"frequency_cm-1": 373, "symmetry": "T1u", "relative_intensity": 13, "raman_active": false, "kinetic_energy": "Mg 82%, Zr 18%", "motion": "stretches Mg–F"}, {"frequency_cm-1": 499, "symmetry": "Eg", "relative_intensity": null, "raman_active": true, "kinetic_energy": "F 100%", "motion": "stretches Zr–F and Mg–F"}, {"frequency_cm-1": 532, "symmetry": "T1u", "relative_intensity": 100, "raman_active": false, "kinetic_energy": "F 82%, Zr 16%", "motion": "stretches Zr–F"}, {"frequency_cm-1": 656, "symmetry": "A1g", "relative_intensity": null, "raman_active": true, "kinetic_energy": "F 100%", "motion": "stretches Zr–F and Mg–F"}]}, "ground_state": {"method": "r²SCAN", "program": "dft", "energy_above_hull_meV_per_atom": 0, "magnetic_order": "none"}, "notes_on_the_results": {"notes": ["The Born charges, as means over directions and each element's atoms, are 2.38 for Mg, 4.42 for Zr and −1.13 for F. A line's dipole needn't follow from the mean Born charges, since their principal values run from −2.08 to −0.66 for F. A flat surface's strongest phonon polariton, at which the permittivity is −1, lies at 619 cm⁻¹.", "The lowest vibration at Γ, at 18i cm⁻¹, is too near zero to tell whether the crystal would distort."]}, "run_times": {"this_property": ["r²SCAN DFPT Γ-point phonons, permittivity and Born charges with their ground state (8 atoms, 4×4×4 k-mesh, further k-points of its own for the field's response): 21 s on 4 vCPUs (AMD EPYC)."]}}